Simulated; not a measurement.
{"formula": "NiMn2(PO4)3", "space_group": "C2", "property": "magnetic ground state among collinear orders", "method": {"name": "r²SCAN+U (U = 2.4 eV on Ni and 1.7 eV on Mn)", "program": "dft", "known_error": "On oxides and halides with a U in our tests, it told rightly whether a magnet has a net moment or is an antiferromagnet in 158 of 184, missed measured ordered moments by 0.3 μB on average, and gave an order to 10 of 11 that really have none. Its competing phases and elements may have used any of our builds. Put on one zero, their energies agreed within 0.13 meV per atom in nine of ten, but about one magnetic run in fifty ended in another state."}, "notes": ["The moments are spins alone, and a site's is that within a sphere whose radius is about 0.4 of its atom's shortest bond.", "A label such as Mn1 counts that element's sites, in the structure's order.", "In our tests on oxides, the gap in r²SCAN with a U missed measured ones by 0.5 eV on average, and was about as often too wide as too narrow.", "With a U, an order of the d orbitals can distort a crystal far more than it really does."], "caution": "Some of these results are doubtful; see the notes after them.", "values": {"magnetic_order": "antiferromagnetic", "kind_of_order_is_decided_in_this_method": true, "net_moment_μB_per_formula_unit": 0.0, "site_moments_μB": {"Ni": [1.75, -1.75], "Mn1": [2.57, -2.57], "Mn2": [3.27, -3.27], "O3": [0.03, -0.03], "O11": [0.05, -0.05]}, "list_of_orders_from_another_structure_or_filling": [{"order": "parallel spins", "energy_meV_per_magnetic_atom": 0}, {"order": "spins opposed in half of the Mn–Ni pairs at 2.87 Å, none of the Mn–Mn pairs at 4.40 Å and all of the Ni–Ni pairs at 5.82 Å", "energy_meV_per_magnetic_atom": 2.9}, {"order": "spins opposed in half of the Mn–Ni pairs at 2.87 Å, all of the Mn–Mn pairs at 4.40 Å and none of the Ni–Ni pairs at 5.82 Å", "energy_meV_per_magnetic_atom": 4.1}, {"order": "the ground state's order (spins opposed in half of the Mn–Ni pairs at 2.87 Å, all of the Mn–Mn pairs at 4.40 Å and all of the Ni–Ni pairs at 5.82 Å)", "energy_meV_per_magnetic_atom": 4.2}, {"order": "Mn opposed to Ni (spins opposed in all of the Mn–Ni pairs at 2.87 Å, none of the Mn–Mn pairs at 4.40 Å and none of the Ni–Ni pairs at 5.82 Å)", "energy_meV_per_magnetic_atom": 5.7}]}, "structure": {"cell": {"a": 14.202, "b": 8.482, "c": 8.458, "beta": 125}, "sites": [["Ni", "4c", 0.2488, 0, 0.2458], ["Mn", "4c", 0.1076, 0.5008, 0.8903], ["Mn", "4c", 0.1107, 0.001, 0.3957], ["P", "2a", 0, 0.7881, 0], ["P", "2b", 0, 0.7025, 0.5], ["P", "4c", 0.1465, 0.1485, 0.7941], ["P", "4c", 0.1474, 0.3555, 0.2848], ["O", "4c", 0.031, 0.3955, 0.2452], ["O", "4c", 0.0339, 0.0946, 0.7577], ["O", "4c", 0.0546, 0.687, 0.9228], ["O", "4c", 0.0673, 0.7958, 0.4461], ["O", "4c", 0.0912, 0.5899, 0.6659], ["O", "4c", 0.0971, 0.8919, 0.1592], ["O", "4c", 0.1598, 0.416, 0.1284], ["O", "4c", 0.1618, 0.1089, 0.6377], ["O", "4c", 0.1663, 0.3306, 0.8196], ["O", "4c", 0.1689, 0.1777, 0.2982], ["O", "4c", 0.2339, 0.4341, 0.4847], ["O", "4c", 0.238, 0.0749, 0.996]], "relaxed_in": "r²SCAN+U (U = 2.4 eV on Ni and 1.7 eV on Mn)", "starting_structure": "a calculated one from the Materials Project"}, "ground_state": {"method": "r²SCAN+U", "program": "dft", "energy_above_hull_meV_per_atom": 41}, "notes_on_the_results": {"notes": ["By their coarse meshes of k-points, the list's energies can be several meV off.", "The runs in the list of orders had another structure, spin state or filling of the orbitals than the ground state, so their energies don't measure the coupling of its spins.", "In a separate calculation of its elastic constants at 0 K, a strain lowered the structure's energy, so it came out mechanically unstable. These values are for it undistorted.", "The crystal's relaxation began in space group R-3c with 36 atoms in the primitive cell, and didn't keep that symmetry.", "Spins are parallel out to 2.86 Å, and opposed in all of the Mn2–Ni pairs at 2.88 Å.", "This is the lowest state found from 19 collinear starts. The list's distances and energies, per Ni or Mn atom, are from rougher runs with fewer k-points, on the structure to which parallel spins first relaxed. With the two compared states relaxed and with the full k-points, this state lies 4.2 meV per Ni or Mn atom below parallel spins. The list leaves out further states, from +4.6 up.", "Parallel spins gain 42 meV per Ni or Mn atom by a distortion that changes the crystal's symmetry, to which an opposed order led, and the comparison allows for that.", "The electrons with a U may settle in several states, and this is the lowest that a search found in this cell. The orbitals with a U have less symmetry than the starting structure, and the atoms were free to follow."]}}